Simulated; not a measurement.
{"formula": "Ag2OF3", "space_group": "P-1", "property": "Bader charges", "method": {"name": "r²SCAN+rVV10, with Bader's analysis of the density", "program": "our DFT code", "known_error": "In our tests on over 100 crystals, our DFT code's and VASP's mean charges of an element differed by 0.01 e in the median, and by about 0.3 e at most, in perchlorates, where our DFT code's match a calculation with all the electrons."}, "notes": ["Sites are numbered by element in the order of the structure's list, and are given only where an element's atoms differ by 0.05 e or more.", "A Bader charge is not an oxidation state: in a salt it's usually smaller, and in an alloy it also counts how the atoms share the space.", "Our own script averages the atoms' charges, and gives any maximum of the density on a bond between two like atoms of a non-metal or metalloid to those atoms.", "The remaining notes are on the crystal's structure and ground state.", "Without a U, the gap in r²SCAN+rVV10 of a compound with moments on an open d shell can be several times too narrow.", "r²SCAN+rVV10 can choose the wrong magnetic order, or give one to a crystal that really has none."], "caution": "The crystal's structure or ground state is in some doubt; see the notes after the results.", "structure": {"cell": {"a": 4.157, "b": 6.611, "c": 6.631, "alpha": 110.39, "beta": 102.48, "gamma": 93.69}, "sites": [["Ag", "2i", 0.3666, 0.1317, 0.1747], ["Ag", "2i", 0.0621, 0.4214, 0.756], ["O", "2i", 0.3991, 0.9836, 0.5505], ["F", "2i", 0.0436, 0.1686, 0.8743], ["F", "2i", 0.4336, 0.5607, 0.2346], ["F", "2i", 0.0761, 0.7016, 0.6779]], "relaxed_in": "r²SCAN+rVV10", "starting_structure": "a calculated one from the Alexandria database"}, "values": {"mean_charges_e": {"Ag": 1.05, "O": -0.09, "F": -0.67}, "charges_of_unlike_sites_e": {"Ag1": 0.88, "Ag2": 1.21}, "mean_basin_volumes_Å3": {"Ag": 16.4, "O": 11.3, "F": 12.8}}, "ground_state": {"method": "r²SCAN+rVV10", "program": "our DFT code", "energy_above_hull_meV_per_atom": 43, "magnetic_order": "antiferromagnetic"}, "notes_on_the_results": {"notes": ["The remaining notes are on the crystal's structure and ground state.", "The crystal's relaxation moved far from the starting structure.", "The crystal's strongest bonds, judged by their lengths, formed layers before its relaxation, and now form a three-dimensional network."]}, "run_times": {"this_property": ["Our DFT code, r²SCAN+rVV10 single point with Bader charges (24 atoms, 294 k-points, spin-polarised): 83 s on 16 vCPUs (AMD EPYC)."]}}